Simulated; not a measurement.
{"formula": "Ba2Cu5Ga4", "space_group": "Fmmm", "property": "electric field gradients and quadrupole couplings", "method": {"name": "r²SCAN", "program": "dft", "known_error": "In our tests on 74 crystals, 83 quadrupole couplings of various elements lay typically 10% from the measured ones, and within 25% four times in five, though small ones can be far off."}, "notes": ["The gradients are for atoms at rest. Vzz is the tensor's principal value of largest size. A coupling is the size of eQVzz/h, for the isotope's tabulated quadrupole moment Q (Stone, IAEA, INDC(NDS)-0833, 2021). A site's number counts its element's sites in the structure's order."], "caution": "Some of these results are doubtful; see the notes after them.", "structure": {"cell": {"a": 5.42, "b": 10.729, "c": 15.112}, "sites": [["Ba", "8i", 0, 0, 0.3557], ["Cu", "4a", 0, 0, 0], ["Cu", "8e", 0.25, 0.25, 0], ["Cu", "8f", 0.25, 0.25, 0.25], ["Ga", "16m", 0, 0.1753, 0.123]], "relaxed_in": "r²SCAN", "starting_structure": "a calculated one from the Alexandria database"}, "values": {"sites": {"Ba": {"Vzz_1e21_V_per_m2": 10.5, "asymmetry": 0.99, "isotope": "137Ba", "quadrupole_coupling_size_MHz": 60.1, "highest_NQR_line_MHz": 34.6}, "Cu1": {"Vzz_1e21_V_per_m2": 5.14, "asymmetry": 0.26, "Vzz_axis": "along a", "isotope": "63Cu", "quadrupole_coupling_size_MHz": 27.4, "highest_NQR_line_MHz": 13.8}, "Cu2": {"Vzz_1e21_V_per_m2": 3.21, "asymmetry": 0.33, "Vzz_axis": "at 64° to its shortest bond (to Ga)", "isotope": "63Cu", "quadrupole_coupling_size_MHz": 17.1, "highest_NQR_line_MHz": 8.68}, "Cu3": {"Vzz_1e21_V_per_m2": 3.36, "asymmetry": 0.45, "Vzz_axis": "along b", "isotope": "63Cu", "quadrupole_coupling_size_MHz": 17.9, "highest_NQR_line_MHz": 9.23}, "Ga": {"Vzz_1e21_V_per_m2": -6.11, "asymmetry": 0.29, "isotope": "69Ga", "quadrupole_coupling_size_MHz": 25.3, "highest_NQR_line_MHz": 12.8}}}, "ground_state": {"method": "r²SCAN", "program": "dft", "energy_above_hull_meV_per_atom": 96, "magnetic_order": "none"}, "notes_on_the_results": {"notes": ["At Cu2, a coarser mesh of k-points changes the gradient by 9%.", "By Löwdin's projections, Cu1's d orbitals hold 9.74 electrons, and dxy + dx²−y² − (dxz + dyz)/2 − dz² is −0.07, with z along the axis of Vzz; Cu2's d orbitals hold 9.72 electrons, and dxy + dx²−y² − (dxz + dyz)/2 − dz² is −0.03, with z along the axis of Vzz; Cu3's d orbitals hold 9.73 electrons, and dxy + dx²−y² − (dxz + dyz)/2 − dz² is −0.03, with z along the axis of Vzz. These counts move charge from anions to cations, so they compare only between sites with like neighbours, and to about 0.03 electron. A positive imbalance makes Vzz more positive, but uneven p orbitals, which aren't counted, often outweigh it.", "At Ba and Ga, a coarser mesh of k-points may change the gradient by up to a quarter, or by 0.04 × 10²¹ V/m² where it is small.", "Where the asymmetry is near 1, Vzz's sign and axis say little."]}, "run_times": {"this_property": ["r²SCAN single point with electric field gradients, 2 runs (11 atoms): 7 s (480 k-points) and 22 s (864 k-points) on 16 vCPUs (AMD EPYC).", "r²SCAN single point (11 atoms, 480 k-points): 11 s on 16 vCPUs (AMD EPYC).", "Together these used 11 vCPU-minutes."]}}